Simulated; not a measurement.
{"formula": "InGaSnO5", "space_group": "P2/m", "property": "spin–orbit splittings at the band edges", "method": {"name": "r²SCAN with spin–orbit coupling", "program": "dft", "known_error": "In our tests on 11 semiconductors with no atom heavier than tellurium, r²SCAN's split-off energies were typically 5% under the measured ones (in Carrier and Wei, arXiv:cond-mat/0403409), while its gaps are usually too narrow, and its spin splittings have had only one test against measurement (Sakano et al., arXiv:1205.3005)."}, "notes": ["The bands, and so the gap, were made self-consistent with spin–orbit coupling, with no atom moved.", "The crystal has an inversion, which with time reversal keeps every level twofold, so no band's spins are split.", "The remaining notes are on the crystal's structure and ground state.", "The gap of an oxide of Zn, Cd, In or tetravalent Sn in r²SCAN is often half the real one."], "structure": {"cell": {"a": 10.911, "b": 3.216, "c": 11.845, "beta": 99.16}, "sites": [["In", "2m", 0.3819, 0, 0.3299], ["In", "2n", 0.3031, 0.5, 0.0766], ["Ga", "2m", 0.4008, 0, 0.8483], ["Ga", "2n", 0.0853, 0.5, 0.2645], ["Sn", "1a", 0, 0, 0], ["Sn", "1c", 0, 0, 0.5], ["Sn", "2n", 0.3095, 0.5, 0.5926], ["O", "2m", 0.0482, 0, 0.334], ["O", "2m", 0.1852, 0, 0.0271], ["O", "2m", 0.3012, 0, 0.706], ["O", "2m", 0.3091, 0, 0.4845], ["O", "2m", 0.4273, 0, 0.1503], ["O", "2n", 0.0035, 0.5, 0.1156], ["O", "2n", 0.1156, 0.5, 0.548], ["O", "2n", 0.2538, 0.5, 0.2567], ["O", "2n", 0.3721, 0.5, 0.9164], ["O", "2n", 0.4953, 0.5, 0.636]], "relaxed_in": "r²SCAN", "starting_structure": "a calculated one from the Materials Project"}, "values": {"r²SCAN_gap_without_the_coupling_eV": 2.21, "r²SCAN_gap_with_the_coupling_eV": 2.21, "valence_top_at": "Γ", "conduction_bottom_at": "Γ", "valence_spin_splitting_meV": 0, "valence_spin_splitting_coefficient_α_eV_Å": 0, "conduction_spin_splitting_meV": 0, "conduction_spin_splitting_coefficient_α_eV_Å": 0}, "ground_state": {"method": "r²SCAN", "program": "dft", "energy_above_hull_meV_per_atom": 15, "magnetic_order": "none"}, "notes_on_the_results": {"notes": ["Without the coupling, neither edge is a threefold level that lies clear of the other bands, so no split-off energy is given."]}, "run_times": {"this_property": ["r²SCAN+SOC single point with band energies (32 atoms, 24 k-points, with a search for the band edges over many further k-points): 36 s on 16 vCPUs (AMD EPYC)."]}}